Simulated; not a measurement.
{"formula": "Sc6FeCo5", "space_group": "Immm", "property": "Bader charges", "method": {"name": "r²SCAN, with Bader's analysis of the density", "program": "our DFT code", "known_error": "In our tests on over 100 crystals, our DFT code's and VASP's mean charges of an element differed by 0.01 e in the median, and by about 0.3 e at most, in perchlorates, where our DFT code's match a calculation with all the electrons."}, "notes": ["A Bader charge is not an oxidation state: in a salt it's usually smaller, and in an alloy it also counts how the atoms share the space.", "Our own script averages the atoms' charges, and gives any maximum of the density on a bond between two like atoms of a non-metal or metalloid to those atoms.", "Electrons between the atoms, as in an electride, count as an atom's unless the density has a maximum there.", "The remaining notes are on the crystal's structure and ground state.", "r²SCAN puts the magnetic metals Cr, Fe and Co too low in energy beside many of their compounds, so one that has been made can seem unstable, most of all where that element is among its competing phases.", "r²SCAN can give a metal moments that are too large, or that the real one lacks, and can choose the wrong order."], "caution": "The crystal's structure or ground state is in some doubt; see the notes after the results.", "values": {"mean_charges_e": {"Sc": 1.41, "Fe": -1.23, "Co": -1.45}, "mean_basin_volumes_Å3": {"Sc": 10.8, "Fe": 20.4, "Co": 20.5}}, "structure": {"cell": {"a": 4.418, "b": 6.415, "c": 13.259}, "sites": [["Sc", "4g", 0, 0.256, 0], ["Sc", "8l", 0, 0.2469, 0.3325], ["Fe", "2b", 0, 0.5, 0.5], ["Co", "2c", 0.5, 0.5, 0], ["Co", "4i", 0, 0, 0.1643], ["Co", "4j", 0.5, 0, 0.3325]], "relaxed_in": "r²SCAN", "starting_structure": "a calculated one from the Alexandria database"}, "ground_state": {"method": "r²SCAN", "program": "our DFT code", "energy_above_hull_meV_per_atom": 48, "magnetic_order": "antiferromagnetic"}, "notes_on_the_results": {"notes": ["The remaining notes are on the crystal's structure and ground state.", "In its magnetic order, a distortion strains the crystal by up to 1.2%, which is averaged out in the structure that is given."]}, "run_times": {"this_property": ["Our DFT code, r²SCAN single point with Bader charges (24 atoms, 240 k-points, spin-polarised): 2.0 min on 16 vCPUs (AMD EPYC)."]}}